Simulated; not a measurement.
{"material": "amorphous Si₇₁Al₂₄Mg₅ oxide", "family": "silicate glasses and oxynitrides", "design": {"base": "Si", "second": "Al", "second_percent": 24, "third": "Mg", "third_percent": 5, "fourth": null, "fourth_percent": 0, "nitrogen": 0}, "nominal_atomic_percent": {"Al": 8.48, "Mg": 1.77, "O": 64.66, "Si": 25.09}, "method": "One cell of this glass, which learned potentials quenched from the melt and DFT then relaxed. One cell's values scatter about the glass's. Springs kept the hot anions from pairing. So fast a quench leaves more disorder than a real glass has, and the composition may really crystallise or unmix. VASP then calculated the cells in r²SCAN+rVV10 at one k-point, without spin. A cell counts as relaxed if no force is over 0.15 eV/Å. A learned potential proposes how the ions follow a strain or a field, and directions in which it slides are pinned. That can leave one cell's modulus a fifth too high. The moduli are Voigt's averages, an upper bound. Neighbours are counted within 1.32 times the cation's usual distance to its three nearest anions, and their means are over the cations. The mean bond length averages each kind of bond's median. The formation energy is from the elements' crystals and molecules, whose runs had their own cutoff and k-meshes, with no correction. The electrons' responses are plain r²SCAN's. The spectrum is of independent electrons on a finer mesh, with the empty bands raised by HSE06's shift. Tauc's line is fitted where α is 30,000 to 200,000 per cm, and no gap is given where it ends well below the cells' lowest transitions. The index is at 633 nm, from ε∞ in a finite field, with that spectrum's dispersion.", "check_against_measurements": {"summary": "Against measurements on dense films and bulk glasses of oxides and oxynitrides, this method's mean error, and its root-mean-square error in a change, were: density 1% low and 5% (45 cases); Young's modulus 18% low and 21% (29 cases); index 1% high and 3% (34 cases); dielectric constant κ 3% low and 37% (76 cases); Tauc gap 13% low and 23% (31 cases, and 1 with no value). Over amorphous materials of all sorts, they were 1% high and 2% for 50 bond lengths, and 1% high and 13% for 53 coordination numbers. No formation energy or thermal conductivity was compared.", "properties": {"density": {"bar": "met", "least_change_taken_as_resolved": "12%"}, "Young's modulus": {"bar": "missed, with an error in a change of 21% (23% among films), against a bar of 11% and 64% for predicting no change", "least_change_taken_as_resolved": "26%"}, "refractive index": {"bar": "missed, with an error in a change of 4.1% among films, against a bar of 3.5% and 19% for predicting no change", "least_change_taken_as_resolved": "7%"}, "dielectric constant κ": {"bar": "missed, with an error in a change of 37% (45% among films), against a bar of 15% and 90% for predicting no change", "least_change_taken_as_resolved": "57%"}, "Tauc gap": {"bar": "missed, with an error in a change of 23%, against a bar of 9% and 39% for predicting no change", "least_change_taken_as_resolved": "26%"}, "mean bond length": {"bar": "missed, with an error in a change of 2.7% among films, against a bar of 2% and 22% for predicting no change", "least_change_taken_as_resolved": "4%"}, "mean coordination number": {"bar": "missed, with an error in a change of 13% (15% among films), against a bar of 10% and 69% for predicting no change", "least_change_taken_as_resolved": "17%"}}}, "atoms_in_the_cell": {"Al": 8, "Mg": 2, "O": 64, "Si": 25}, "density_g_per_cm3": 2.266, "youngs_modulus_gpa": 63.224, "mean_coordination": 4.171, "mean_bond_length_angstrom": 1.692, "formation_energy_ev_per_atom": -2.981, "static_dielectric_constant": 4.472, "refractive_index": 1.479, "tauc_gap_ev": 7.049, "bulk_modulus_gpa": 32.584, "shear_modulus_gpa": 26.867, "electronic_dielectric_constant": 2.162, "hse06_gap_between_levels_at_gamma_ev": 5.694, "failures": [], "structure_from_the_learned_potential": {"cubic_cell_side_angstrom": 11.36, "positions_angstrom": {"Al": [[7.536, 9.409, 8.149], [9.53, 11.233, 6.406], [0.71, 10.545, 2.946], [3.474, 0.322, 8.585], [3.02, 7.64, 10.607], [4.082, 3.954, 1.166], [10.995, 5.655, 7.617], [9.972, 2.434, 5.4]], "Mg": [[0.218, 8.496, 0.86], [5.122, 8.811, 9.563]], "O": [[4.054, 2.732, 11.262], [2.637, 4.92, 1.408], [7.102, 4.069, 6.395], [6.672, 10.97, 4.329], [3.239, 0.364, 0.672], [0.566, 0.897, 3.219], [8.672, 9.314, 4.121], [5.643, 6.177, 6.13], [0.808, 4.778, 6.757], [8.831, 6.373, 1.872], [9.415, 2.854, 6.992], [2.056, 9.803, 2.11], [1.087, 7.005, 2.583], [10.964, 0.853, 5.845], [6.622, 10.131, 9.575], [8.196, 4.428, 8.777], [11.325, 5.214, 1.188], [10.299, 7.366, 0.048], [10.737, 4.957, 9.141], [2.368, 0.97, 5.278], [8.566, 0.075, 2.592], [1.708, 7.088, 0.199], [10.601, 9.57, 6.581], [2.919, 3.471, 5.808], [7.933, 10.132, 6.503], [0.921, 7.742, 5.136], [6.207, 8.251, 7.846], [6.875, 2.077, 3.365], [0.14, 9.56, 9.063], [10.584, 0.313, 10.266], [10.631, 9.716, 2.28], [8.2, 8.989, 1.538], [7.251, 7.001, 11.149], [5.921, 0.561, 0.463], [6.286, 8.515, 5.229], [1.058, 10.217, 11.312], [4.839, 1.929, 4.968], [2.895, 7.784, 8.88], [3.808, 1.458, 7.367], [1.797, 9.419, 6.944], [9.757, 2.604, 9.765], [9.424, 5.382, 6.561], [5.697, 4.327, 4.207], [9.282, 0.343, 8.057], [9.017, 8.724, 8.598], [9.431, 3.788, 4.422], [0.512, 2.823, 4.976], [5.376, 4.996, 0.672], [1.852, 0.277, 9.262], [11.176, 7.351, 7.712], [9.169, 4.778, 11.226], [3.965, 8.088, 6.478], [0.829, 10.27, 4.652], [3.972, 10.009, 8.282], [4.463, 2.871, 2.483], [8.73, 1.034, 5.054], [10.434, 6.276, 4.239], [4.715, 7.161, 10.718], [6.176, 7.241, 1.86], [7.8, 5.898, 4.621], [7.844, 0.967, 10.093], [1.545, 5.222, 4.338], [3.491, 9.288, 11.137], [4.843, 0.701, 9.787]], "Si": [[9.935, 5.956, 0.69], [4.444, 1.226, 0.044], [5.78, 6.489, 0.405], [7.689, 0.776, 3.794], [7.733, 7.445, 1.324], [1.42, 5.917, 1.332], [1.471, 4.093, 5.505], [5.437, 2.793, 3.726], [2.568, 10.267, 0.66], [9.376, 1.081, 9.481], [6.53, 5.125, 5.298], [10.519, 8.728, 8.109], [0.576, 10.878, 9.876], [9.297, 5.319, 4.823], [5.533, 7.738, 6.435], [6.452, 0.224, 10.304], [9.032, 9.87, 2.598], [8.469, 4.106, 7.234], [9.494, 4.193, 9.773], [7.347, 9.679, 5.014], [0.663, 6.549, 4.086], [0.853, 1.134, 4.786], [3.517, 1.956, 5.89], [0.705, 9.186, 5.796], [3.088, 8.789, 7.644]]}}, "structure_relaxed_by_dft": {"cubic_cell_side_angstrom": 11.342, "positions_angstrom": {"Al": [[7.517, 9.393, 8.141], [9.51, 11.211, 6.404], [0.718, 10.527, 2.927], [3.472, 0.326, 8.575], [3.013, 7.622, 10.585], [4.078, 3.95, 1.161], [10.968, 5.649, 7.609], [9.971, 2.426, 5.393]], "Mg": [[0.199, 8.487, 0.83], [5.107, 8.795, 9.558]], "O": [[4.047, 2.738, 11.232], [2.644, 4.928, 1.407], [7.091, 4.052, 6.373], [6.665, 10.952, 4.31], [3.228, 0.368, 0.669], [0.568, 0.894, 3.202], [8.669, 9.301, 4.11], [5.625, 6.16, 6.127], [0.794, 4.776, 6.739], [8.823, 6.374, 1.882], [9.409, 2.844, 6.987], [2.072, 9.781, 2.117], [1.075, 7.0, 2.577], [10.944, 0.833, 5.835], [6.617, 10.11, 9.571], [8.164, 4.401, 8.772], [11.306, 5.209, 1.179], [10.26, 7.353, 0.028], [10.695, 4.963, 9.135], [2.377, 0.956, 5.261], [8.567, 0.082, 2.582], [1.692, 7.09, 0.195], [10.579, 9.556, 6.573], [2.916, 3.463, 5.793], [7.922, 10.112, 6.496], [0.94, 7.738, 5.132], [6.19, 8.241, 7.83], [6.874, 2.084, 3.35], [0.134, 9.541, 9.06], [10.568, 0.308, 10.273], [10.624, 9.691, 2.27], [8.189, 8.989, 1.518], [7.25, 6.98, 11.124], [5.908, 0.559, 0.477], [6.284, 8.492, 5.209], [1.062, 10.193, 11.302], [4.843, 1.923, 4.956], [2.896, 7.782, 8.861], [3.81, 1.46, 7.358], [1.794, 9.433, 6.934], [9.751, 2.599, 9.761], [9.399, 5.376, 6.564], [5.679, 4.323, 4.187], [9.274, 0.335, 8.055], [8.993, 8.693, 8.585], [9.432, 3.788, 4.427], [0.512, 2.802, 4.984], [5.39, 4.976, 0.688], [1.852, 0.276, 9.25], [11.167, 7.342, 7.688], [9.135, 4.761, 11.227], [3.952, 8.089, 6.449], [0.817, 10.263, 4.639], [3.978, 10.003, 8.266], [4.446, 2.85, 2.47], [8.72, 1.034, 5.046], [10.415, 6.285, 4.25], [4.702, 7.141, 10.712], [6.17, 7.238, 1.857], [7.783, 5.895, 4.615], [7.826, 0.976, 10.08], [1.531, 5.207, 4.323], [3.491, 9.274, 11.107], [4.838, 0.702, 9.775]], "Si": [[9.91, 5.945, 0.687], [4.436, 1.232, 0.051], [5.776, 6.474, 0.407], [7.684, 0.781, 3.782], [7.726, 7.441, 1.316], [1.417, 5.916, 1.329], [1.464, 4.08, 5.494], [5.431, 2.786, 3.71], [2.575, 10.245, 0.665], [9.364, 1.078, 9.478], [6.511, 5.115, 5.285], [10.497, 8.711, 8.1], [0.576, 10.86, 9.87], [9.28, 5.319, 4.824], [5.518, 7.727, 6.417], [6.44, 0.224, 10.295], [9.028, 9.858, 2.586], [8.451, 4.087, 7.227], [9.462, 4.183, 9.772], [7.34, 9.662, 5.005], [0.663, 6.548, 4.085], [0.855, 1.104, 4.776], [3.519, 1.948, 5.876], [0.702, 9.181, 5.791], [3.086, 8.789, 7.624]]}}, "run_times": ["melt and quench on the learned potential PET-MAD-S 1.6 (with VASP's single points, to correct its pressure), 6 runs (99 to 102 atoms): 3,225 to 3,565 s each on 4 vCPUs (Intel Xeon).", "r²SCAN+rVV10 relaxation in VASP, 6 runs (99 to 102 atoms): 324 to 429 s each on 16 vCPUs (AMD EPYC).", "r²SCAN response to a field in VASP, 4 runs (99 to 102 atoms): 1,233 to 1,913 s each on 16 vCPUs (AMD EPYC).", "r²SCAN response to a field in VASP (again, by damped steps, as the Born charges had missed their sum rule), 3 runs (99 to 102 atoms): 1,184 to 1,600 s each on 16 vCPUs (AMD EPYC, Intel Xeon).", "r²SCAN+rVV10 force constants in VASP, 4 runs (99 to 102 atoms): 482 to 623 s each on 16 vCPUs (AMD EPYC).", "r²SCAN+rVV10 elastic constants in VASP, 6 runs (99 to 102 atoms): 667 to 1,170 s each on 16 vCPUs (AMD EPYC).", "HSE06 levels in VASP, 4 runs (99 to 102 atoms): 137 to 887 s each on 16 vCPUs (AMD EPYC).", "r²SCAN optical spectrum in VASP, 4 runs (99 to 102 atoms): 535 to 1,360 s each on 16 vCPUs (AMD EPYC)."]}